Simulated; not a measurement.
{"formula": "Na3NbS4", "space_group": "Fdd2", "property": "surface energy and band edges", "of": {"face": "(1 1 0)", "termination": "Na, with Na at 0.12 Å, half a plane of Na at 0.24 Å and Na at 0.56 Å beneath it as cut"}, "method": {"name": "r²SCAN on a slab", "program": "dft"}, "notes": ["The cut isn't flat, but goes round some atoms.", "The cut breaks 18.0 Na–S (2.81 to 3.39 Å) bonds per nm², for the two new faces together.", "The slab is bare and stoichiometric. A learned potential (PET-OMat) chose its cut and starting positions, from which r²SCAN relaxed it.", "The remaining notes are on the crystal's structure and ground state.", "The gap in r²SCAN is typically 20 to 30% too narrow, by our tests."], "caution": "Some of these results are doubtful; see the notes after them.", "structure": {"cell": {"a": 27.14, "b": 28.484, "c": 7.907}, "sites": [["Na", "8a", 0, 0, 0], ["Na", "8a", 0, 0, 0.4836], ["Na", "16b", 0.0029, 0.2467, 0.0143], ["Na", "16b", 0.0261, 0.3771, 0.7277], ["Na", "16b", 0.0938, 0.1442, 0.366], ["Na", "16b", 0.1101, 0.3437, 0.1552], ["Na", "16b", 0.1209, 0.4725, 0.2219], ["Nb", "16b", 0.0105, 0.1147, 0.7974], ["Nb", "16b", 0.1233, 0.007, 0.293], ["S", "16b", -0.0005, 0.3446, 0.0532], ["S", "16b", 0.0504, 0.1586, 0.9959], ["S", "16b", 0.0547, 0.0487, 0.7443], ["S", "16b", 0.0564, 0.0536, 0.2486], ["S", "16b", 0.0645, 0.4062, 0.4069], ["S", "16b", 0.0753, 0.2869, 0.7444], ["S", "16b", 0.0833, 0.2497, 0.2959], ["S", "16b", 0.0962, 0.4359, 0.8888]], "relaxed_in": "r²SCAN", "starting_structure": "a calculated one from the Materials Project", "slab": {"atoms": 128, "thickness_A": 19.6, "surface_cell": {"a": 7.91, "b": 19.67, "gamma": 90.0}}}, "values": {"surface_energy_J_per_m2": null, "ionisation_energy_eV": null, "electron_affinity_eV": null}, "ground_state": {"method": "r²SCAN", "program": "dft", "energy_above_hull_meV_per_atom": 0, "magnetic_order": "none"}, "notes_on_the_results": {"notes": ["More than 3.5 Å below the face, neighbouring atoms move 0.5 Å against each other as the slab relaxes, so it may no longer be a piece of this crystal. So its figures are unreliable, and none is given as a value."], "on_the_method": {"known_error": "None applies, since it gives no value."}}, "run_times": {"this_property": ["The learned potential PET-OMat, first guess at the structure, which DFT may not use (64 atoms): 13 s on 4 vCPUs (Intel Xeon).", "The learned potential PET-OMat, screening and relaxations of candidate slabs, 4 runs: from 3.8 min (at most 128 atoms, 1 face) to 19 min (at most 200 atoms, 7 faces) on 16 vCPUs, summing to 34 min.", "r²SCAN relaxation in a fixed cell, 7 runs (cell with vacuum): from 95 s (64 atoms, 6 k-points, 6 steps) to 6.3 min (192 atoms, 3 k-points, 8 steps) on 16 vCPUs (Intel Xeon), summing to 21 min.", "r²SCAN single point, 14 runs: from 17 s (64 atoms, 2 k-points, cell with vacuum) to 5.3 min (192 atoms, 6 k-points, cell with vacuum) on 16 vCPUs (Intel Xeon), summing to 24 min.", "r²SCAN single point with band energies, 4 runs: from 27 s (64 atoms, 12 k-points, bands at 1 k-point) to 15 min (192 atoms, 6 k-points, bands at 10 k-points, cell with vacuum) on 16 vCPUs (Intel Xeon), summing to 30 min.", "HSE06 single point with band energies (64 atoms, 3 k-points, bands at 1 k-point): 86 s on 32 vCPUs (Intel Xeon).", "HSE06 single point, 2 runs (64 atoms, 2 k-points, cell with vacuum): 72 s to 2.8 min each on 16 vCPUs (Intel Xeon).", "Together these used 31 vCPU-hours.", "These runs were for 4 cuts of its faces together."]}}